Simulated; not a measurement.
{"material": "amorphous Al₇₄P₁₆Si₁₀ oxide", "family": "silicate glasses and oxynitrides", "design": {"base": "Al", "second": "P", "second_percent": 16, "third": "Si", "third_percent": 10, "fourth": null, "fourth_percent": 0, "nitrogen": 0}, "nominal_atomic_percent": {"Al": 27.31, "O": 63.1, "P": 5.9, "Si": 3.69}, "method": "One cell of this glass, which learned potentials quenched from the melt and DFT then relaxed. One cell's values scatter about the glass's. Springs kept the hot anions from pairing. So fast a quench leaves more disorder than a real glass has, and the composition may really crystallise or unmix. VASP then calculated the cells in r²SCAN+rVV10 at one k-point, without spin. A cell counts as relaxed if no force is over 0.15 eV/Å. A learned potential proposes how the ions follow a strain or a field, and directions in which it slides are pinned. That can leave one cell's modulus a fifth too high. The moduli are Voigt's averages, an upper bound. Neighbours are counted within 1.32 times the cation's usual distance to its three nearest anions, and their means are over the cations. The mean bond length averages each kind of bond's median. The formation energy is from the elements' crystals and molecules, whose runs had their own cutoff and k-meshes, with no correction. The electrons' responses are plain r²SCAN's. The spectrum is of independent electrons on a finer mesh, with the empty bands raised by HSE06's shift. Tauc's line is fitted where α is 30,000 to 200,000 per cm, and no gap is given where it ends well below the cells' lowest transitions. The index is at 633 nm, from ε∞ in a finite field, with that spectrum's dispersion.", "check_against_measurements": {"summary": "Against measurements on dense films and bulk glasses of oxides and oxynitrides, this method's mean error, and its root-mean-square error in a change, were: density 1% low and 5% (45 cases); Young's modulus 18% low and 21% (29 cases); index 1% high and 3% (34 cases); dielectric constant κ 3% low and 37% (76 cases); Tauc gap 13% low and 23% (31 cases, and 1 with no value). Over amorphous materials of all sorts, they were 1% high and 2% for 50 bond lengths, and 1% high and 13% for 53 coordination numbers. No formation energy or thermal conductivity was compared.", "properties": {"density": {"bar": "met", "least_change_taken_as_resolved": "12%"}, "Young's modulus": {"bar": "missed, with an error in a change of 21% (23% among films), against a bar of 11% and 64% for predicting no change", "least_change_taken_as_resolved": "26%"}, "refractive index": {"bar": "missed, with an error in a change of 4.1% among films, against a bar of 3.5% and 19% for predicting no change", "least_change_taken_as_resolved": "7%"}, "dielectric constant κ": {"bar": "missed, with an error in a change of 37% (45% among films), against a bar of 15% and 90% for predicting no change", "least_change_taken_as_resolved": "45%"}, "Tauc gap": {"bar": "missed, with an error in a change of 23%, against a bar of 9% and 39% for predicting no change", "least_change_taken_as_resolved": "26%"}, "mean bond length": {"bar": "missed, with an error in a change of 2.7% among films, against a bar of 2% and 22% for predicting no change", "least_change_taken_as_resolved": "4%"}, "mean coordination number": {"bar": "missed, with an error in a change of 13% (15% among films), against a bar of 10% and 69% for predicting no change", "least_change_taken_as_resolved": "17%"}}}, "atoms_in_the_cell": {"Al": 28, "O": 65, "P": 6, "Si": 4}, "density_g_per_cm3": 2.903, "youngs_modulus_gpa": 118.249, "mean_coordination": 4.368, "mean_bond_length_angstrom": 1.738, "formation_energy_ev_per_atom": -3.023, "bulk_modulus_gpa": 85.79, "shear_modulus_gpa": 46.545, "failures": [], "structure_from_the_learned_potential": {"cubic_cell_side_angstrom": 10.631, "positions_angstrom": {"Al": [[9.821, 10.397, 7.768], [4.655, 7.49, 3.189], [2.434, 5.812, 2.8], [9.088, 8.143, 6.555], [6.911, 8.989, 4.348], [4.74, 2.998, 7.538], [8.118, 8.769, 1.043], [1.655, 9.105, 7.244], [8.745, 0.883, 10.532], [4.293, 7.675, 8.202], [5.531, 5.694, 7.056], [4.166, 10.1, 3.176], [6.612, 9.813, 7.388], [1.941, 1.583, 7.962], [1.412, 4.107, 5.45], [2.358, 4.796, 7.918], [9.203, 4.157, 10.198], [3.786, 5.731, 0.026], [6.426, 3.562, 10.211], [7.525, 1.115, 5.197], [3.521, 8.919, 0.339], [3.003, 7.017, 5.806], [5.448, 4.815, 2.672], [4.328, 0.177, 8.494], [0.657, 3.265, 2.941], [0.051, 1.186, 5.373], [7.431, 1.912, 8.347], [9.149, 7.698, 3.444]], "O": [[5.054, 9.22, 7.933], [4.239, 8.501, 1.826], [2.654, 10.482, 7.741], [9.066, 4.132, 7.352], [7.196, 7.59, 0.092], [0.527, 5.326, 8.164], [1.716, 9.371, 0.365], [3.765, 1.855, 8.349], [8.271, 8.01, 5.029], [8.359, 3.724, 4.624], [7.193, 4.22, 2.411], [2.137, 8.629, 5.474], [9.119, 0.686, 4.936], [10.558, 9.068, 6.687], [8.832, 0.872, 8.757], [9.519, 7.638, 1.681], [1.365, 6.559, 1.672], [3.853, 5.387, 1.795], [6.756, 10.221, 5.662], [4.678, 3.448, 3.525], [1.623, 1.512, 9.79], [8.061, 2.676, 10.22], [10.215, 1.378, 0.708], [0.444, 9.697, 8.908], [2.335, 5.46, 6.173], [5.906, 6.344, 3.28], [0.212, 8.362, 3.854], [0.316, 1.048, 7.121], [3.227, 6.809, 4.001], [6.248, 3.248, 8.474], [5.596, 5.199, 0.022], [2.72, 4.935, 9.626], [9.593, 3.607, 2.564], [4.498, 10.37, 10.298], [0.645, 2.636, 4.62], [8.256, 9.252, 7.645], [1.051, 0.015, 4.632], [7.803, 8.91, 2.801], [0.203, 7.581, 10.174], [3.975, 1.038, 4.137], [4.67, 7.057, 6.444], [2.465, 9.45, 3.153], [1.887, 3.202, 7.07], [8.875, 5.878, 3.457], [0.032, 3.298, 9.838], [2.583, 7.671, 7.657], [7.637, 2.29, 6.564], [10.52, 5.122, 5.697], [7.264, 10.595, 0.447], [1.382, 2.827, 1.379], [1.659, 4.53, 3.642], [4.897, 2.548, 5.853], [5.979, 6.66, 8.522], [6.184, 0.673, 8.216], [6.414, 1.777, 4.048], [5.174, 8.918, 4.115], [4.249, 4.649, 7.59], [9.195, 6.582, 7.281], [5.621, 2.165, 0.291], [3.903, 7.466, 10.009], [6.779, 4.932, 6.209], [9.889, 5.322, 0.596], [9.616, 9.659, 0.207], [7.771, 5.078, 9.717], [5.215, 0.276, 2.078]], "P": [[10.081, 5.353, 7.129], [8.488, 4.438, 3.22], [1.402, 9.253, 4.216], [0.378, 9.11, 10.306], [0.705, 2.261, 0.105], [4.958, 2.184, 4.363]], "Si": [[5.666, 0.591, 0.618], [6.717, 6.293, 9.941], [10.597, 6.667, 0.927], [7.922, 3.864, 6.179]]}}, "structure_relaxed_by_dft": {"cubic_cell_side_angstrom": 10.62, "positions_angstrom": {"Al": [[9.807, 10.388, 7.759], [4.653, 7.489, 3.193], [2.438, 5.804, 2.792], [9.078, 8.137, 6.544], [6.905, 8.981, 4.339], [4.736, 2.997, 7.534], [8.11, 8.766, 1.04], [1.647, 9.098, 7.241], [8.736, 0.877, 10.525], [4.288, 7.666, 8.19], [5.519, 5.688, 7.039], [4.15, 10.102, 3.182], [6.6, 9.804, 7.386], [1.943, 1.587, 7.959], [1.416, 4.102, 5.444], [2.35, 4.792, 7.912], [9.195, 4.149, 10.176], [3.783, 5.722, 0.027], [6.417, 3.56, 10.204], [7.518, 1.114, 5.195], [3.508, 8.904, 0.34], [2.994, 7.016, 5.796], [5.45, 4.814, 2.679], [4.324, 0.183, 8.483], [0.665, 3.254, 2.941], [0.055, 1.186, 5.373], [7.423, 1.914, 8.346], [9.141, 7.689, 3.435]], "O": [[5.043, 9.211, 7.919], [4.231, 8.478, 1.822], [2.65, 10.473, 7.732], [9.053, 4.134, 7.349], [7.186, 7.592, 0.088], [0.524, 5.314, 8.158], [1.707, 9.35, 0.36], [3.76, 1.862, 8.35], [8.255, 7.993, 5.021], [8.344, 3.722, 4.614], [7.19, 4.224, 2.405], [2.125, 8.617, 5.467], [9.112, 0.684, 4.94], [10.544, 9.065, 6.668], [8.818, 0.865, 8.749], [9.51, 7.632, 1.673], [1.372, 6.547, 1.661], [3.861, 5.376, 1.795], [6.754, 10.207, 5.661], [4.679, 3.449, 3.529], [1.627, 1.502, 9.786], [8.058, 2.673, 10.208], [10.21, 1.367, 0.707], [0.441, 9.665, 8.886], [2.322, 5.463, 6.169], [5.903, 6.342, 3.3], [0.214, 8.351, 3.844], [0.319, 1.046, 7.12], [3.219, 6.811, 3.992], [6.242, 3.252, 8.467], [5.592, 5.199, 0.011], [2.716, 4.922, 9.619], [9.591, 3.604, 2.566], [4.486, 10.35, 10.286], [0.645, 2.633, 4.619], [8.244, 9.24, 7.643], [1.042, 0.013, 4.625], [7.798, 8.908, 2.798], [0.198, 7.559, 10.152], [3.958, 1.05, 4.138], [4.662, 7.053, 6.428], [2.459, 9.446, 3.15], [1.883, 3.199, 7.063], [8.877, 5.871, 3.448], [0.036, 3.285, 9.827], [2.578, 7.665, 7.649], [7.631, 2.284, 6.562], [10.508, 5.111, 5.691], [7.256, 10.578, 0.45], [1.389, 2.811, 1.38], [1.664, 4.524, 3.637], [4.896, 2.551, 5.851], [5.97, 6.655, 8.503], [6.172, 0.678, 8.209], [6.401, 1.766, 4.051], [5.166, 8.922, 4.112], [4.239, 4.647, 7.575], [9.197, 6.58, 7.27], [5.616, 2.157, 0.28], [3.895, 7.453, 9.993], [6.773, 4.936, 6.195], [9.872, 5.304, 0.602], [9.607, 9.641, 0.198], [7.771, 5.077, 9.7], [5.2, 0.276, 2.079]], "P": [[10.072, 5.347, 7.121], [8.486, 4.435, 3.214], [1.397, 9.245, 4.211], [0.375, 9.086, 10.285], [0.71, 2.251, 0.107], [4.951, 2.186, 4.365]], "Si": [[5.652, 0.585, 0.616], [6.715, 6.29, 9.924], [10.585, 6.651, 0.922], [7.91, 3.858, 6.171]]}}, "run_times": ["melt and quench on the learned potential PET-MAD-S 1.6 (with VASP's single points, to correct its pressure), 6 runs (100 to 103 atoms): 5,012 to 8,479 s each on 4 vCPUs (AMD EPYC).", "r²SCAN+rVV10 relaxation in VASP, 6 runs (100 to 103 atoms): 224 to 359 s each on 16 vCPUs (AMD EPYC, Intel Xeon).", "r²SCAN response to a field in VASP, 4 runs (100 to 103 atoms): 802 to 1,110 s each on 16 vCPUs (AMD EPYC).", "r²SCAN+rVV10 force constants in VASP, 4 runs (100 to 103 atoms): 434 to 740 s each on 16 vCPUs (AMD EPYC, Intel Xeon).", "r²SCAN+rVV10 elastic constants in VASP, 6 runs (100 to 103 atoms): 522 to 833 s each on 16 vCPUs (AMD EPYC, Intel Xeon).", "HSE06 levels in VASP, 4 runs (100 to 103 atoms): 85 to 148 s each on 16 vCPUs (AMD EPYC, Intel Xeon).", "r²SCAN optical spectrum in VASP, 4 runs (100 to 103 atoms): 532 to 639 s each on 16 vCPUs (AMD EPYC, Intel Xeon)."]}